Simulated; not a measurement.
{"formula": "Ba3WO5Cl2", "space_group": "Cmcm", "property": "infrared spectrum", "method": {"name": "r²SCAN, from the harmonic vibrations at Γ and the Born charges", "program": "dft", "known_error": "In our tests of r²SCAN on 200 measured infrared and Raman lines of 41 crystals, half of the frequencies were within 1.6% and nine in ten within 7%, soft ones worst, but no intensity was compared with a measurement."}, "notes": ["By symmetry, the optical modes are 9Ag + 8B1g + 4B2g + 9B3g, seen in Raman spectra alone; 10B1u + 10B2u + 8B3u, seen in infrared spectra alone; and 5Au, seen in neither.", "Only a few kinds of bond are examined in naming a mode's motion, so it may also stretch others.", "The lines are at their harmonic, transverse frequencies. Stability away from Γ wasn't calculated. Intensities are areas, averaged over directions and for a mole of the formula as it's written. A relative one has the largest as 100, and is null where symmetry forbids the line. Brackets give the direction of the field that is absorbed. Only the main shares of the kinetic energy are given.", "The values leave out spin–orbit coupling.", "The remaining notes are on the crystal's structure and ground state.", "In a wide-gap oxide of Ti, V, Nb, Ta, Mo or W, the gap in r²SCAN is typically 0 to 15% below the measured edge of absorption, by our tests."], "caution": "Some of these results are doubtful; see the notes after them.", "structure": {"cell": {"a": 5.816, "b": 13.822, "c": 11.526}, "sites": [["Ba", "4c", 0, 0.0933, 0.25], ["Ba", "8f", 0, 0.3478, 0.0428], ["W", "4c", 0, 0.7563, 0.25], ["O", "4c", 0, 0.8825, 0.25], ["O", "16h", 0.2229, 0.2792, 0.637], ["Cl", "4a", 0, 0, 0], ["Cl", "4c", 0, 0.5065, 0.25]], "relaxed_in": "r²SCAN", "starting_structure": "a calculated one from the Materials Project"}, "values": {"infrared_active_lines": 28, "strongest_line_cm-1": 564, "its_intensity_km_per_mol": 1219, "total_intensity_km_per_mol": 6371, "highest_polar_longitudinal_frequency_cm-1": 943, "lines": [{"frequency_cm-1": 29, "symmetry": "B3u (∥ a)", "relative_intensity": 9, "raman_active": false, "kinetic_energy": "Cl 61%, Ba 33%"}, {"frequency_cm-1": 34, "symmetry": "Au", "relative_intensity": null, "raman_active": false, "kinetic_energy": "Ba 49%, Cl 48%"}, {"frequency_cm-1": 35, "symmetry": "B1g", "relative_intensity": null, "raman_active": true, "kinetic_energy": "W 37%, Ba 28%, O 27%"}, {"frequency_cm-1": 47, "symmetry": "Ag", "relative_intensity": null, "raman_active": true, "kinetic_energy": "Ba 51%, W 35%"}, {"frequency_cm-1": 48, "symmetry": "B3g", "relative_intensity": null, "raman_active": true, "kinetic_energy": "Ba 49%, Cl 22%"}, {"frequency_cm-1": 55, "symmetry": "B1u (∥ c)", "relative_intensity": 2, "raman_active": false, "kinetic_energy": "Ba 73%, Cl 17%"}, {"frequency_cm-1": 60, "symmetry": "B3u (∥ a)", "relative_intensity": 0, "raman_active": false, "kinetic_energy": "Cl 35%, Ba 26%, O 24%"}, {"frequency_cm-1": 60, "symmetry": "Au", "relative_intensity": null, "raman_active": false, "kinetic_energy": "Cl 52%, Ba 44%"}, {"frequency_cm-1": 84, "symmetry": "B1u (∥ c)", "relative_intensity": 0, "raman_active": false, "kinetic_energy": "Cl 66%, Ba 29%"}, {"frequency_cm-1": 84, "symmetry": "B1g", "relative_intensity": null, "raman_active": true, "kinetic_energy": "Ba 93%"}, {"frequency_cm-1": 86, "symmetry": "B2u (∥ b)", "relative_intensity": 6, "raman_active": false, "kinetic_energy": "Cl 78%, Ba 20%"}, {"frequency_cm-1": 92, "symmetry": "B3g", "relative_intensity": null, "raman_active": true, "kinetic_energy": "Ba 61%, W 26%"}, {"frequency_cm-1": 92, "symmetry": "B1u (∥ c)", "relative_intensity": 1, "raman_active": false, "kinetic_energy": "Ba 55%, Cl 35%"}, {"frequency_cm-1": 97, "symmetry": "B2g", "relative_intensity": null, "raman_active": true, "kinetic_energy": "Ba 99%"}, {"frequency_cm-1": 102, "symmetry": "Ag", "relative_intensity": null, "raman_active": true, "kinetic_energy": "Ba 93%"}, {"frequency_cm-1": 103, "symmetry": "B3g", "relative_intensity": null, "raman_active": true, "kinetic_energy": "Ba 84%"}, {"frequency_cm-1": 105, "symmetry": "B1u (∥ c)", "relative_intensity": 1, "raman_active": false, "kinetic_energy": "Cl 77%, Ba 16%"}, {"frequency_cm-1": 109, "symmetry": "B2u (∥ b)", "relative_intensity": 4, "raman_active": false, "kinetic_energy": "Ba 92%"}, {"frequency_cm-1": 117, "symmetry": "Ag", "relative_intensity": null, "raman_active": true, "kinetic_energy": "Ba 52%, W 39%"}, {"frequency_cm-1": 120, "symmetry": "B2u (∥ b)", "relative_intensity": 5, "raman_active": false, "kinetic_energy": "Ba 62%, Cl 23%"}, {"frequency_cm-1": 121, "symmetry": "B1g", "relative_intensity": null, "raman_active": true, "kinetic_energy": "Ba 59%, O 22%"}, {"frequency_cm-1": 122, "symmetry": "B3u (∥ a)", "relative_intensity": 6, "raman_active": false, "kinetic_energy": "Ba 60%, O 16%, W 15%"}, {"frequency_cm-1": 126, "symmetry": "B3g", "relative_intensity": null, "raman_active": true, "kinetic_energy": "Cl 55%, Ba 43%"}, {"frequency_cm-1": 132, "symmetry": "B2u (∥ b)", "relative_intensity": 0, "raman_active": false, "kinetic_energy": "Cl 42%, W 39%"}, {"frequency_cm-1": 135, "symmetry": "Ag", "relative_intensity": null, "raman_active": true, "kinetic_energy": "Ba 50%, Cl 47%"}, {"frequency_cm-1": 136, "symmetry": "B1u (∥ c)", "relative_intensity": 18, "raman_active": false, "kinetic_energy": "Ba 47%, W 25%, O 20%"}, {"frequency_cm-1": 140, "symmetry": "B3g", "relative_intensity": null, "raman_active": true, "kinetic_energy": "Ba 55%, O 22%, W 21%"}, {"frequency_cm-1": 145, "symmetry": "Ag", "relative_intensity": null, "raman_active": true, "kinetic_energy": "Ba 54%, Cl 42%"}, {"frequency_cm-1": 150, "symmetry": "B2u (∥ b)", "relative_intensity": 8, "raman_active": false, "kinetic_energy": "Cl 52%, Ba 44%"}, {"frequency_cm-1": 180, "symmetry": "B1u (∥ c)", "relative_intensity": 0, "raman_active": false, "kinetic_energy": "Cl 67%"}, {"frequency_cm-1": 180, "symmetry": "B1g", "relative_intensity": null, "raman_active": true, "kinetic_energy": "Cl 59%, O 25%"}, {"frequency_cm-1": 181, "symmetry": "B3u (∥ a)", "relative_intensity": 0, "raman_active": false, "kinetic_energy": "Cl 61%, O 19%"}, {"frequency_cm-1": 193, "symmetry": "B2u (∥ b)", "relative_intensity": 3, "raman_active": false, "kinetic_energy": "Cl 88%"}, {"frequency_cm-1": 197, "symmetry": "B1g", "relative_intensity": null, "raman_active": true, "kinetic_energy": "O 54%, Cl 26%"}, {"frequency_cm-1": 199, "symmetry": "B3u (∥ a)", "relative_intensity": 17, "raman_active": false, "kinetic_energy": "O 52%, Cl 24%, Ba 15%"}, {"frequency_cm-1": 213, "symmetry": "B3g", "relative_intensity": null, "raman_active": true, "kinetic_energy": "O 75%, W 19%", "motion": "turns WO₅ groups"}, {"frequency_cm-1": 216, "symmetry": "B1u (∥ c)", "relative_intensity": 15, "raman_active": false, "kinetic_energy": "O 68%, Cl 20%", "motion": "turns WO₅ groups"}, {"frequency_cm-1": 217, "symmetry": "Au", "relative_intensity": null, "raman_active": false, "kinetic_energy": "O 99%", "motion": "turns WO₅ groups"}, {"frequency_cm-1": 224, "symmetry": "Au", "relative_intensity": null, "raman_active": false, "kinetic_energy": "O 93%", "motion": "bends WO₅ groups"}, {"frequency_cm-1": 224, "symmetry": "B2g", "relative_intensity": null, "raman_active": true, "kinetic_energy": "O 99%", "motion": "turns WO₅ groups"}, {"frequency_cm-1": 240, "symmetry": "B2g", "relative_intensity": null, "raman_active": true, "kinetic_energy": "O 100%", "motion": "bends WO₅ groups"}, {"frequency_cm-1": 337, "symmetry": "B3u (∥ a)", "relative_intensity": 0, "raman_active": false, "kinetic_energy": "O 97%", "motion": "bends WO₅ groups"}, {"frequency_cm-1": 340, "symmetry": "B1g", "relative_intensity": null, "raman_active": true, "kinetic_energy": "O 99%", "motion": "bends WO₅ groups"}, {"frequency_cm-1": 344, "symmetry": "B3g", "relative_intensity": null, "raman_active": true, "kinetic_energy": "O 99%", "motion": "bends WO₅ groups"}, {"frequency_cm-1": 354, "symmetry": "B1u (∥ c)", "relative_intensity": 32, "raman_active": false, "kinetic_energy": "O 85%", "motion": "bends WO₅ groups"}, {"frequency_cm-1": 361, "symmetry": "B3u (∥ a)", "relative_intensity": 70, "raman_active": false, "kinetic_energy": "O 83%, W 17%", "motion": "bends WO₅ groups"}, {"frequency_cm-1": 364, "symmetry": "B1g", "relative_intensity": null, "raman_active": true, "kinetic_energy": "O 80%, W 18%", "motion": "bends WO₅ groups"}, {"frequency_cm-1": 380, "symmetry": "Ag", "relative_intensity": null, "raman_active": true, "kinetic_energy": "O 89%", "motion": "bends WO₅ groups"}, {"frequency_cm-1": 392, "symmetry": "B1u (∥ c)", "relative_intensity": 52, "raman_active": false, "kinetic_energy": "O 91%", "motion": "bends WO₅ groups"}, {"frequency_cm-1": 396, "symmetry": "B2u (∥ b)", "relative_intensity": 26, "raman_active": false, "kinetic_energy": "O 90%", "motion": "bends WO₅ groups"}, {"frequency_cm-1": 421, "symmetry": "B3g", "relative_intensity": null, "raman_active": true, "kinetic_energy": "O 92%", "motion": "bends WO₅ groups"}, {"frequency_cm-1": 506, "symmetry": "Ag", "relative_intensity": null, "raman_active": true, "kinetic_energy": "O 100%", "motion": "bends WO₅ groups"}, {"frequency_cm-1": 517, "symmetry": "B2u (∥ b)", "relative_intensity": 0, "raman_active": false, "kinetic_energy": "O 99%", "motion": "bends WO₅ groups"}, {"frequency_cm-1": 558, "symmetry": "Au", "relative_intensity": null, "raman_active": false, "kinetic_energy": "O 100%", "motion": "stretches W–O antisymmetrically"}, {"frequency_cm-1": 564, "symmetry": "B3u (∥ a)", "relative_intensity": 100, "raman_active": false, "kinetic_energy": "O 92%", "motion": "stretches W–O antisymmetrically"}, {"frequency_cm-1": 573, "symmetry": "B2g", "relative_intensity": null, "raman_active": true, "kinetic_energy": "O 100%", "motion": "stretches W–O antisymmetrically"}, {"frequency_cm-1": 582, "symmetry": "B1g", "relative_intensity": null, "raman_active": true, "kinetic_energy": "O 92%", "motion": "stretches W–O antisymmetrically"}, {"frequency_cm-1": 596, "symmetry": "B1u (∥ c)", "relative_intensity": 90, "raman_active": false, "kinetic_energy": "O 93%", "motion": "stretches W–O antisymmetrically"}, {"frequency_cm-1": 680, "symmetry": "B3g", "relative_intensity": null, "raman_active": true, "kinetic_energy": "O 90%", "motion": "stretches W–O antisymmetrically"}, {"frequency_cm-1": 758, "symmetry": "B2u (∥ b)", "relative_intensity": 20, "raman_active": false, "kinetic_energy": "O 95%", "motion": "stretches W–O"}, {"frequency_cm-1": 759, "symmetry": "Ag", "relative_intensity": null, "raman_active": true, "kinetic_energy": "O 95%", "motion": "stretches W–O"}, {"frequency_cm-1": 925, "symmetry": "B2u (∥ b)", "relative_intensity": 35, "raman_active": false, "kinetic_energy": "O 94%", "motion": "stretches W–O"}, {"frequency_cm-1": 927, "symmetry": "Ag", "relative_intensity": null, "raman_active": true, "kinetic_energy": "O 94%", "motion": "stretches W–O"}]}, "ground_state": {"method": "r²SCAN", "program": "dft", "energy_above_hull_meV_per_atom": 0, "magnetic_order": "none"}, "notes_on_the_results": {"notes": ["The second strongest line, at 596 cm⁻¹, is 90% as strong as the strongest, so a small error could make them change places.", "The Born charges, as means over directions and each element's atoms, are 2.74 for Ba, 5.08 for W, −2.13 for O and −1.31 for Cl. A line's dipole needn't follow from the mean Born charges, since their principal values run from 2.11 to 3.21 for Ba, from 3.42 to 5.98 for W and from −3.66 to −0.72 for O.", "The polar mode at 29 cm⁻¹ is so soft that a small error in the forces would move it far."]}, "run_times": {"this_property": ["r²SCAN DFPT Γ-point phonons, permittivity and Born charges with their ground state (22 atoms, 24 k-points, further k-points of its own for the field's response): 54 s on 16 vCPUs (AMD EPYC)."]}}